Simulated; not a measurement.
{"formula": "CdZn2S3", "space_group": "Cc", "property": "dielectric response", "method": {"name": "r²SCAN perturbation theory, at 0 K", "program": "dft", "known_error": "In our tests against measurements, in r²SCAN, electronic permittivities of main-group and closed-shell compounds were typically 4% too high (65 crystals), and static ones under 20 were 4% off (85, mostly measured at room temperature)."}, "notes": ["The indices and the reflectance, at normal incidence, hold well below the gap and above the vibrations, and the polarisability is by Clausius and Mossotti's relation. A single permittivity is a mean over directions, and the single index and the reflectance follow from the mean electronic permittivity. The principal indices are listed lowest first, and the birefringence is their spread.", "Tensors have x along a and y in the plane of a and b, and a Born tensor is that of the atom at its site's listed position, with a row for each direction of the field. An element's sites are numbered in the structure's order.", "The listed frequencies are harmonic, at Γ and transverse, with each degenerate set given once. Stability away from Γ wasn't calculated.", "The static permittivity is for a cell that keeps its shape, so it leaves out any part from a piezoelectric strain.", "The remaining notes are on the crystal's structure and ground state.", "The gap in r²SCAN is typically 20 to 30% too narrow, by our tests."], "caution": "Some of these results are doubtful; see the notes after them.", "values": {"static_permittivity": 8.87, "electronic_permittivity": 5.48, "ionic_permittivity": 3.38, "refractive_index": 2.34, "principal_refractive_indices": [2.332, 2.346, 2.347], "birefringence": 0.014, "reflectance_below_the_gap": 0.161, "electronic_polarisability_Å3_per_formula_unit": 18.3, "static_permittivity_tensor": [[8.88, 0, 0.03], [0, 8.85, 0], [0.03, 0, 8.87]], "electronic_permittivity_tensor": [[5.49, 0, 0.03], [0, 5.5, 0], [0.03, 0, 5.45]], "born_charges_e": [{"site": "Cd", "mean": 2.15, "tensor": [[2.15, 0, 0.04], [-0.01, 2.18, -0.02], [0.02, 0.04, 2.11]]}, {"site": "Zn1", "mean": 2.02, "tensor": [[2.05, 0.05, -0.07], [-0.03, 2.0, -0.01], [-0.07, 0.01, 2.03]]}, {"site": "Zn2", "mean": 2.03, "tensor": [[2.01, 0.05, 0.06], [-0.04, 2.04, -0.03], [0.06, 0.05, 2.04]]}, {"site": "S1", "mean": -2.07, "tensor": [[-1.99, 0.01, 0.04], [0.01, -2.11, -0.01], [0.06, 0.01, -2.1]]}, {"site": "S2", "mean": -2.07, "tensor": [[-2.08, 0.09, -0.05], [0.08, -2.01, -0.05], [-0.04, 0, -2.1]]}, {"site": "S3", "mean": -2.07, "tensor": [[-2.13, 0.08, -0.01], [0.07, -2.1, -0.04], [-0.04, -0.02, -1.99]]}], "infrared_active_frequencies_cm-1": [55, 57, 68, 73, 82, 87, 96, 101, 108, 110, 165, 169, 174, 174, 184, 251, 256, 257, 267, 270, 278, 278, 283, 287, 291, 293, 309, 310, 316, 321, 322, 326, 328], "permittivity_that_each_adds": [0.0, 0.0, 0.0, 0.02, 0.01, 0.01, 0.02, 0.0, 0.01, 0.0, 0.01, 0.02, 0.0, 0.0, 0.0, 1.01, 1.07, 1.01, 0.01, 0.01, 0.06, 0.01, 0.03, 0.0, 0.03, 0.0, 0.0, 0.0, 0.01, 0.0, 0.0, 0.02, 0.01], "other_optical_frequencies_cm-1": [], "highest_polar_longitudinal_frequency_cm-1": 337}, "structure": {"cell": {"a": 6.787, "b": 11.804, "c": 6.76, "beta": 109.08}, "sites": [["Cd", "4a", 0, 0.0869, 0], ["Zn", "4a", 0.0004, 0.417, 0.0028], ["Zn", "4a", 0.0017, 0.2547, 0.5038], ["S", "4a", 0.1053, 0.4185, 0.3696], ["S", "4a", 0.1357, 0.2625, 0.8717], ["S", "4a", 0.1386, 0.0947, 0.3946]], "relaxed_in": "r²SCAN", "starting_structure": "a calculated one from the Alexandria database"}, "ground_state": {"method": "r²SCAN", "program": "dft", "energy_above_hull_meV_per_atom": 10, "magnetic_order": "none"}, "notes_on_the_results": {"notes": ["The k-mesh may be coarse for the vibrations. It wasn't refined further, since a small error in their forces would change the static permittivity by under 4%.", "Of the 3.38 that the ions add to the mean permittivity, 1.07 comes from the vibration at 256 cm⁻¹ (kinetic energy 70% S and 25% Zn), 1.01 from that at 257 cm⁻¹ (72% S and 21% Zn) and 1.01 from that at 251 cm⁻¹ (74% S and 17% Zn). The polar vibrations' mean frequency, weighted by what each adds and taken over inverse squares, is 256 cm⁻¹. That leaves out those under 184 cm⁻¹, which together add only 0.10.", "The lowest optical vibration's kinetic energy is 65% Cd, 18% Zn and 17% S, and the highest one's 90% S."]}, "run_times": {"this_property": ["r²SCAN DFPT Γ-point phonons, permittivity and Born charges with their ground state (12 atoms, 4×4×4 k-mesh, further k-points of its own for the field's response): 87 s on 16 vCPUs (AMD EPYC)."]}}